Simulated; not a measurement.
{"formula": "CaHfSi2O7", "space_group": "C2", "property": "electronic permittivity and Born charges", "method": {"name": "HSE06 perturbation theory, with the ions held, on the structure from r²SCAN", "program": "dft", "known_error": "In our tests of HSE06 on 19 crystals without moments, the electronic permittivity was typically 2% from the measured one, and at worst 35% too low."}, "notes": ["The indices and the reflectance, at normal incidence, hold well below the gap and above the vibrations, and the polarisability is by Clausius and Mossotti's relation. A single permittivity is a mean over directions, and the single index and the reflectance follow from the mean electronic permittivity. The principal indices are listed lowest first, and the birefringence is their spread.", "Tensors have x along a and y in the plane of a and b, and a Born tensor is that of the atom at its site's listed position, with a row for each direction of the field. An element's sites are numbered in the structure's order.", "The structure's stability wasn't tested in HSE06.", "The values leave out spin–orbit coupling.", "The remaining notes are on the crystal's structure and ground state.", "The gap in r²SCAN is typically 20 to 30% too narrow, by our tests."], "values": {"electronic_permittivity": 2.99, "refractive_index": 1.73, "principal_refractive_indices": [1.707, 1.736, 1.746], "birefringence": 0.04, "reflectance_below_the_gap": 0.071, "electronic_polarisability_Å3_per_formula_unit": 12.9, "electronic_permittivity_tensor": [[3.03, 0, 0.04], [0, 3.01, 0], [0.04, 0, 2.93]], "born_charges_e": [{"site": "Ca", "mean": 2.43, "tensor": [[2.58, 0, 0.2], [0, 2.57, 0], [0.15, 0, 2.13]]}, {"site": "Hf", "mean": 4.93, "tensor": [[5.13, 0, 0.11], [0, 4.99, 0], [0.22, 0, 4.66]]}, {"site": "Si", "mean": 3.53, "tensor": [[3.56, -0.4, -0.01], [-0.28, 3.39, -0.36], [-0.05, -0.13, 3.65]]}, {"site": "O1", "mean": -1.94, "tensor": [[-3.01, 0, 0.46], [0, -1.34, 0], [0.48, 0, -1.45]]}, {"site": "O2", "mean": -2.07, "tensor": [[-1.68, -0.24, -0.66], [-0.23, -2.03, -0.39], [-0.64, -0.39, -2.52]]}, {"site": "O3", "mean": -2.09, "tensor": [[-1.71, 0.57, -0.29], [0.59, -2.66, 0.99], [-0.34, 0.93, -1.9]]}, {"site": "O4", "mean": -2.08, "tensor": [[-2.52, -0.35, 0.58], [-0.24, -1.81, 0.54], [0.61, 0.59, -1.9]]}]}, "structure": {"cell": {"a": 6.847, "b": 8.626, "c": 4.679, "beta": 101.55}, "sites": [["Ca", "2a", 0, 0, 0], ["Hf", "2a", 0, 0.6081, 0], ["Si", "4c", 0.2127, 0.2841, 0.4188], ["O", "2b", 0, 0.2288, 0.5], ["O", "4c", 0.1249, 0.7915, 0.2793], ["O", "4c", 0.1874, 0.4464, 0.2377], ["O", "4c", 0.2336, 0.6452, 0.7883]], "relaxed_in": "r²SCAN", "starting_structure": "a calculated one from the Open Quantum Materials Database"}, "ground_state": {"method": "r²SCAN", "program": "dft", "energy_above_hull_meV_per_atom": 1, "magnetic_order": "none"}, "run_times": {"this_property": ["HSE06 single point (11 atoms, 24 k-points): 7 s on 16 vCPUs (AMD EPYC).", "HSE06 DFPT permittivity and Born charges with their ground state (11 atoms, 24 k-points, further k-points of its own for the field's response): 24 s on 16 vCPUs (AMD EPYC).", "Together these used 8.3 vCPU-minutes."]}}